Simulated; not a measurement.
{"formula": "Cs2CeThSe4", "space_group": "P2/m", "property": "plasma frequency and Fermi velocity", "method": {"name": "r²SCAN+rVV10", "program": "The DFT code and BoltzTraP2 26.3.1", "known_error": "In our tests on 28 metals, its plasma frequencies missed the measured ones by 13% in the median and were mostly too high, most of all in the magnets Fe and FeSn, at 1.7 and 2.6 times the measured."}, "notes": ["BoltzTraP2 interpolated the bands from 295 irreducible k-points. The sums over the Fermi surface are at 300 K, without spin–orbit coupling. The plasma frequency is Drude's, unscreened. All electrons are taken to have one mean free path λ, which isn't calculated. Correlations that make electrons heavier are left out.", "These are the figures of the magnetic order that is given, and can change much with that order.", "Where Ce's 4f states lie at the Fermi level, their correlation can make the real velocity and plasma frequency far lower.", "The remaining notes are on the crystal's structure and ground state.", "r²SCAN leaves the 4f electron of trivalent Ce at the Fermi level, which can make an insulator a metal. A partly filled 4f shell has several states in r²SCAN, and a calculation can end in one that is up to 0.1 eV per atom above the lowest.", "r²SCAN+rVV10 can give a metal moments that are too large, or that the real one lacks, and can choose the wrong order."], "caution": "The crystal's structure or ground state is in some doubt; see the notes after the results.", "values": {"plasma_frequency_eV": 1.54, "rms_fermi_velocity_1e5_m_per_s": 2.03, "resistivity_times_mean_free_path_1e-16_ohm_m2": 46.1, "lowest_plasma_frequency_eV": 1.1, "highest_plasma_frequency_eV": 1.79, "resistivity_times_mean_free_path_along_best_axis_1e-16_ohm_m2": 34.3, "resistivity_times_mean_free_path_along_worst_axis_1e-16_ohm_m2": 99.2}, "structure": {"cell": {"a": 7.525, "b": 4.338, "c": 8.731, "beta": 106.65}, "sites": [["Cs", "1a", 0, 0, 0], ["Cs", "1e", 0.5, 0.5, 0], ["Ce", "1f", 0, 0.5, 0.5], ["Th", "1g", 0.5, 0, 0.5], ["Se", "2m", 0.2392, 0, 0.6944], ["Se", "2n", 0.2744, 0.5, 0.3055]], "relaxed_in": "r²SCAN+rVV10", "starting_structure": "a calculated one from the Alexandria database"}, "ground_state": {"method": "r²SCAN+rVV10", "program": "dft", "energy_above_hull_meV_per_atom": 16, "magnetic_order": "antiferromagnetic", "kind_of_order_is_decided_in_this_method": false}, "notes_on_the_results": {"notes": ["The plasma frequency is 1.79 eV along b, 1.65 at 3° from a and 1.10 at 3° from the normal to the ab plane, with a root mean square of 1.54. On their own k-mesh, these sums have 0.75 states per eV and atom at the Fermi level.", "The resistivity times λ is 34.3 × 10⁻¹⁶ Ω m² along b, 38.7 at 3° from a and 99.2 at 3° from the normal to the ab plane, with a harmonic mean of 46.1.", "The remaining notes are on the crystal's structure and ground state.", "The magnetic order is undecided, since the lowest states are too close to rank with confidence."]}, "run_times": {"this_property": ["r²SCAN+rVV10 single point with band energies, 5 runs (16 atoms, 160 k-points, spin-polarised): from 2.8 min (bands at 44 k-points) to 15 min (bands at 320 k-points) on 16 vCPUs (Intel Xeon), summing to 40 min.", "BoltzTraP2, band interpolation and Boltzmann transport, 3 runs (16 atoms, 14 bands): from 3 s (44 irreducible k-points) to 5 s (110 irreducible k-points) on 4 vCPUs (Intel Xeon), summing to 11 s.", "Together these used 11 vCPU-hours."]}}